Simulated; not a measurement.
{"formula": "KNiNp2S4", "space_group": "Cmcm", "property": "magnetic ground state among collinear orders", "method": {"name": "r²SCAN", "program": "dft", "known_error": "On compounds of Ce, Yb and the actinides in our tests, it told rightly whether a magnet has a net moment or is an antiferromagnet in 29 of 41, and gave moments to 30 of 43 that have no magnetic order."}, "notes": ["The moments are spins alone, and a site's is that within a sphere whose radius is about 0.4 of its atom's shortest bond.", "A label such as S1 counts that element's sites, in the structure's order.", "The values with spin–orbit coupling rest on a further run, with no atom moved and the spins started along c. All the others leave it out. A small change in an actinide's spin doesn't show that the coupling matters little.", "The polarisation is averaged over about 0.1 eV.", "A partly filled 5f shell has several states in r²SCAN, and a calculation can end in one that is up to 0.1 eV per atom above the lowest, with another gap and another ranking of the magnetic orders. In our tests, r²SCAN's volumes for metals with moments on uranium, plutonium or americium ran from 6% too small to 15% too large.", "The moments on neptunium are the spins alone, without the orbital moment, which opposes the spin and is usually as large or larger. The real moments on neptunium, and their order, may be quite different, and in many such metals they vanish.", "Without a U, r²SCAN can turn an insulating sulfide or selenide with moments into a metal, as r²SCAN did GaV₄S₈ in our tests, though most such metals had no gap in HSE06 either.", "r²SCAN can give a metal moments that are too large, or that the real one lacks, and can choose the wrong order."], "caution": "Some of these results are doubtful; see the notes after them.", "structure": {"cell": {"a": 3.946, "b": 13.842, "c": 13.59}, "sites": [["K", "4c", 0, 0.1017, 0.25], ["Ni", "4c", 0, 0.8354, 0.25], ["Np", "8f", 0, 0.3646, 0.0602], ["S", "4a", 0, 0, 0], ["S", "4c", 0, 0.4221, 0.25], ["S", "8f", 0, 0.2636, 0.6163]], "relaxed_in": "r²SCAN", "starting_structure": "a calculated one from the Alexandria database"}, "values": {"magnetic_order": "ferrimagnetic", "kind_of_order_is_decided_in_this_method": true, "net_moment_μB_per_formula_unit": 7.0, "magnetisation_T": 0.44, "site_moments_μB": {"Ni": -0.61, "Np": 3.47, "S1": -0.05, "S2": -0.09, "S3": -0.06}, "spin_polarisation_at_fermi_level_percent": 100, "whole_band_gap_of_the_insulating_spin_eV": 1.04, "with_spin_orbit": {"sizes_of_spin_moments_μB": {"Ni": 0.55, "Np": 3.3}, "net_spin_moment_μB_per_formula_unit": 6.75}, "without_it_on_the_same_k_points": {"sizes_of_spin_moments_μB": {"Ni": 0.6, "Np": 3.47}, "net_spin_moment_μB_per_formula_unit": 7.0}, "list_of_orders": [{"order": "the ground state's order (spins opposed in all of the Ni–Np pairs at 3.27 Å, none of the Np–Np pairs at 4.08 Å, all of the Ni–Np pairs at 5.04 Å, none of the Np–Np pairs at 5.16 Å, none at 5.68 Å and none of the Ni–Ni pairs at 7.46 Å)", "energy_meV_per_magnetic_atom": 0}, {"order": "the ground state's order (spins opposed in all of the Ni–Np pairs at 3.27 Å, none of the Np–Np pairs at 4.08 Å, all of the Ni–Np pairs at 5.04 Å, none of the Np–Np pairs at 5.16 Å, none at 5.68 Å and none of the Ni–Ni pairs at 7.46 Å) with another filling of the orbitals", "energy_meV_per_magnetic_atom": 6.9}, {"order": "spins opposed in all of the Ni–Np pairs at 3.27 Å, 1/3 of the Np–Np pairs at 4.08 Å, all of the Ni–Np pairs at 5.04 Å, none of the Np–Np pairs at 5.16 Å, all at 5.68 Å and none of the Ni–Ni pairs at 7.46 Å", "energy_meV_per_magnetic_atom": 9.7}]}, "ground_state": {"method": "r²SCAN", "program": "dft", "energy_above_hull_meV_per_atom": 13}, "notes_on_the_results": {"notes": ["By their coarse meshes of k-points, the list's energies can be several meV off.", "Spins are opposed in all of the Ni–Np pairs at 3.27 Å and in none of the Ni–Ni pairs at 3.95 Å. The pairs that S bridges at over 140° are Ni–S–Np at 5.04 Å (173°), all opposed; and Np–S–Np at 5.16 Å (146°) and 5.68 Å (180°), all parallel.", "This is the lowest state found from 21 collinear starts. The list's distances and energies, per Ni or Np atom, are from rougher runs with fewer k-points, on the structure relaxed from parallel spins. Some spins of a parallel start turned over by themselves, so there is no relaxed parallel state to compare with. The list leaves out further states, from +19.7 up.", "It is a half-metal, with its gap in the minority spin. DFT can miss strong correlation in the 5f bands of neptunium, so the real states at the Fermi level may be quite different."]}}